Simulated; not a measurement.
{"formula": "Dy3Co6Sn5", "space_group": "Immm", "property": "magnetic ground state among collinear orders", "method": {"name": "r²SCAN", "program": "our DFT code", "known_error": "On metals of V to Ni other than oxides and halides in our tests, it told rightly whether a magnet has a net moment or is an antiferromagnet in 82 of 96, made strong magnets' net moments 14% too large on average, and gave moments to 13 of 22 that have no magnetic order. Its competing phases and elements may have used one too. Put on one zero, their energies agreed within 0.13 meV per atom in nine of ten, but about one magnetic run in fifty ended in another state."}, "notes": ["The moments are spins alone, and a site's is that within a sphere whose radius is about 0.4 of its atom's shortest bond.", "A label such as Dy1 counts that element's sites, in the structure's order.", "The values with spin–orbit coupling rest on a further run, with no atom moved and the spins started along c. All the others leave it out. That run, and the one without it on the same k-points, are VASP's in r²SCAN, since our DFT code can't add it with our PAW files that hold 4f electrons in the core. VASP's hold them there too.", "Dy is calculated as trivalent, with its 4f electrons held in the core, so their moment and levels are left out. Its PAW file is pslibrary's, regenerated with an added f projector that was set by agreement with VASP.", "r²SCAN puts the magnetic metals Cr, Fe and Co too low in energy beside many of their compounds, so one that has been made can seem unstable, most of all where that element is among its competing phases.", "Plain r²SCAN's moments in the antiferromagnetic metals that we tested were about right where the measured ones are large, but 1 to 2 μB too high where those are about 2 μB or less. Plain r²SCAN also gives moments, small or large, to many metals that have no magnetic order.", "The ground state's values with spin–orbit coupling are our DFT code's without it, plus the changes that VASP finds in r²SCAN, since our DFT code can't add it with our PAW files that hold 4f electrons in the core."], "caution": "Some of these results are doubtful; see the notes after them.", "structure": {"cell": {"a": 4.239, "b": 9.764, "c": 12.504}, "sites": [["Dy", "2a", 0, 0, 0], ["Dy", "4i", 0, 0, 0.3181], ["Co", "4h", 0, 0.2061, 0.5], ["Co", "8l", 0, 0.2741, 0.1077], ["Sn", "2d", 0.5, 0, 0.5], ["Sn", "8l", 0, 0.3447, 0.322]], "relaxed_in": "r²SCAN", "starting_structure": "a calculated one from the Materials Project"}, "values": {"magnetic_order_without_4f_moments": "antiferromagnetic", "kind_of_order_is_decided_in_this_method": true, "net_moment_without_4f_moments_μB_per_formula_unit": 0.0, "site_moments_without_4f_moments_μB": {"Dy1": [0.08, -0.08], "Dy2": [0.04, -0.04], "Co1": [1.89, -1.89], "Co2": [1.45, -1.45]}, "with_spin_orbit": {"sizes_of_spin_moments_without_4f_moments_μB": {"Co": {"from": 1.47, "to": 1.9}}}, "without_it_on_the_same_k_points": {"sizes_of_spin_moments_without_4f_moments_μB": {"Co": {"from": 1.47, "to": 1.9}}}, "list_of_orders": [{"order": "the ground state's order (spins opposed in none of the Co1–Co2 pairs at 2.50 Å, none of the Co1–Co1 pairs at 4.04 Å, all of the Co2–Co2 pairs at 4.20 Å and none at 4.22 Å)", "energy_meV_per_magnetic_atom": -42}, {"order": "spins opposed in none of the Co1–Co2 pairs at 2.50 Å, all of the Co1–Co1 pairs at 4.04 Å, all of the Co2–Co2 pairs at 4.20 Å and none at 4.22 Å", "energy_meV_per_magnetic_atom": -27}, {"order": "spins opposed in none of the Co1–Co2 pairs at 2.50 Å, all of the Co1–Co1 pairs at 4.04 Å, none of the Co2–Co2 pairs at 4.20 Å and none at 4.22 Å", "energy_meV_per_magnetic_atom": -4.0}, {"order": "parallel spins", "energy_meV_per_magnetic_atom": 0}]}, "ground_state": {"method": "r²SCAN", "program": "our DFT code", "energy_above_hull_meV_per_atom": 55}, "notes_on_the_results": {"notes": ["By their coarse meshes of k-points, the list's energies can be several meV off.", "Spins are parallel out to 4.02 Å, and opposed in all of the Co2–Co2 pairs at 4.17 Å and in none of the Co1–Co1 pairs at 4.24 Å. The spins form (001) layers 1.4 to 3.6 Å apart, three up and three down.", "This is the lowest state found from 27 collinear starts. The list's distances and energies, per Co, are from rougher runs with fewer k-points, on the structure relaxed from parallel spins. With the two compared states relaxed and with the full k-points, this state lies 39 meV per Co below parallel spins. The list leaves out further states, from +16.8 up."]}}